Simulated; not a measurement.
{"formula": "K2YNb5O15", "space_group": "Cmmm", "property": "effective masses", "method": {"name": "r²SCAN without spin–orbit coupling or phonons, as the bare bands' conductivity masses, averaged over each edge's carriers at 300 K", "program": "The DFT code and BoltzTraP2 26.3.1", "known_error": "In our tests against HSE06 with spin–orbit coupling, r²SCAN's mean masses were 8% off for the electrons of 12 semiconductors and 13% off for the holes of nine, which were mostly too light."}, "notes": ["A carrier's mass is the harmonic mean over directions.", "The distance to the next band is the least at one k-point, among the states within 0.1 eV of the edge.", "Values are capped at 50 mₑ. A heavier mass is only rough, and the interpolation's noise can make it far too light.", "Coordinates of k are in the reciprocal axes of the conventional cell.", "The remaining notes are on the crystal's structure and ground state.", "The gap in r²SCAN is typically 20 to 30% too narrow, by our tests."], "structure": {"cell": {"a": 10.312, "b": 15.271, "c": 3.918}, "sites": [["K", "4i", 0, 0.2995, 0], ["Y", "2a", 0, 0, 0], ["Nb", "2c", 0.5, 0, 0.5], ["Nb", "8q", 0.1891, 0.1296, 0.5], ["O", "2b", 0.5, 0, 0], ["O", "4f", 0.25, 0.25, 0.5], ["O", "4h", 0.128, 0, 0.5], ["O", "4j", 0, 0.1617, 0.5], ["O", "8p", 0.1639, 0.1162, 0], ["O", "8q", 0.1346, 0.4073, 0.5]], "relaxed_in": "r²SCAN", "starting_structure": "a calculated one from the Materials Project"}, "values": {"electron_mass_mₑ": 0.63, "electron_masses_by_direction_mₑ": {"along c": 0.36, "along a": 0.55, "along b": 5.6}, "electron_density_of_states_mass_mₑ": 1.3, "effective_density_of_conduction_states_at_300_K_per_cm3": 3.6e+19, "conduction_bottom_at": "near k = (0.54, 0, 0)", "distance_to_the_next_conduction_band_eV": 0.33, "hole_mass_mₑ": 2.6, "hole_masses_by_direction_mₑ": {"along c": 1.1, "along a": 4.1, "along b": "over 50"}, "hole_density_of_states_mass_mₑ": 5.5, "effective_density_of_valence_states_at_300_K_per_cm3": 3.3e+20, "valence_top_at": "zone-boundary point k = (0, 1, 0.5)", "distance_to_the_next_valence_band_eV": 0.01}, "ground_state": {"method": "r²SCAN", "program": "dft", "energy_above_hull_meV_per_atom": 17, "magnetic_order": "none"}, "notes_on_the_results": {"notes": ["Holes, whose edge lies at the zone-boundary point k = (0, 1, 0.5): 1.09 mₑ along c, 4.08 along a and 160 along b, with a harmonic mean of 2.58. Their density-of-states mass, with all bands and valleys, is 5.53 mₑ. At the edge's own wavevector, the next band lies 0.13 eV lower. Among the states within 0.1 eV of the edge, that vertical distance falls to about 0.01 eV."]}, "run_times": {"this_property": ["r²SCAN single point with band energies, 6 runs (23 atoms, 40 k-points): from 13 s (bands at 36 k-points) to 33 s (bands at 320 k-points) on 16 vCPUs, summing to 2.3 min.", "r²SCAN single point with band energies (23 atoms, 40 k-points, bands at 1 k-point): 19 s on 4 vCPUs (AMD EPYC).", "BoltzTraP2, band interpolation and Boltzmann transport (23 atoms, 5 bands, 697 irreducible k-points): 15 s on 4 vCPUs (Intel Xeon).", "Together these used 40 vCPU-minutes."]}}